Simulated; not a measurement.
{"formula": "GeAs4Se8", "space_group": "F-43m", "property": "electric field gradients and quadrupole couplings", "method": {"name": "r²SCAN+rVV10", "program": "dft", "known_error": "In our tests on 74 crystals, 83 quadrupole couplings of various elements lay typically 10% from the measured ones, and within 25% four times in five, though small ones can be far off."}, "notes": ["The gradients are for atoms at rest. Vzz is the tensor's principal value of largest size. A coupling is the size of eQVzz/h, for the isotope's tabulated quadrupole moment Q (Stone, IAEA, INDC(NDS)-0833, 2021). A site's number counts its element's sites in the structure's order."], "caution": "The crystal's structure or ground state is in some doubt; see the notes after the results.", "values": {"sites": {"Ge": {"Vzz_1e21_V_per_m2": 0.0}, "As": {"Vzz_1e21_V_per_m2": -4.38, "asymmetry": 0.0, "Vzz_axis": "along ⟨111⟩", "isotope": "75As", "quadrupole_coupling_size_MHz": 32.9, "highest_NQR_line_MHz": 16.5}, "Se1": {"Vzz_1e21_V_per_m2": 28.0, "asymmetry": 0.0}, "Se2": {"Vzz_1e21_V_per_m2": -0.72, "asymmetry": 0.0}}}, "structure": {"cell": {"a": 10.975}, "sites": [["Ge", "4a", 0, 0, 0], ["As", "16e", 0.3858, 0.3858, 0.3858], ["Se", "16e", 0.1243, 0.1243, 0.1243], ["Se", "16e", 0.6191, 0.6191, 0.6191]], "relaxed_in": "r²SCAN+rVV10", "starting_structure": "a calculated one from the Open Quantum Materials Database"}, "ground_state": {"method": "r²SCAN+rVV10", "program": "dft", "energy_above_hull_meV_per_atom": 47, "magnetic_order": "none"}, "notes_on_the_results": {"notes": ["Among the atoms of As, Vzz lies along 4 different directions.", "By Löwdin's projections, As's p orbital along the axis of Vzz holds 0.95 electrons, and the two across it 0.88 each on average. These counts move charge from anions to cations, so they compare only between sites with like neighbours, and to about 0.03 electron. In our tests an imbalance of under 0.2 electron followed the gradient poorly.", "The remaining notes are on the crystal's structure and ground state.", "At its size, the gap in r²SCAN+rVV10 is typically 20 to 40% too narrow, by our tests, and can be under half the real one."]}, "run_times": {"this_property": ["r²SCAN+rVV10 single point with electric field gradients (13 atoms, 5×5×5 k-mesh): 18 s on 4 vCPUs (AMD EPYC).", "r²SCAN+rVV10 single point (13 atoms, 5×5×5 k-mesh): 20 s on 4 vCPUs (AMD EPYC).", "Together these used 2.5 vCPU-minutes."]}}